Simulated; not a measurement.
{"title": "Electromigration barriers: the Al adatom on Al3Zr(111)", "crystal": {"formula": "Al3Zr", "structure": "L12", "space group": "Pm-3m (221)", "r²SCAN conventional cell's edges in Å, and its angles": [4.086, 4.086, 4.086, 90.0, 90.0, 90.0]}, "face": "An ideal cut, bare and relaxed, with no search for a reconstruction or segregation. It has Al and Zr outermost. Of the 5 densest lattice planes that were compared, this has the lowest r²SCAN surface energy, as the mean of a cut's two sides.", "method": "Plane-wave PAW DFT, in a periodic slab of 60 atoms, 9.6 Å thick, with its lowest layers held, about 15 Å of vacuum and a dipole correction, at the perfect crystal's lattice at 0 K, with no spin–orbit coupling or zero-point energy. The learned potential PET-MAD proposed the starting structures, and gives none of the values. Structures and vibrations are r²SCAN's, without spin, with 0.25 eV of Gaussian smearing and k-points about 0.21 Å⁻¹ apart. Energies are single points on an interpolated mesh that is twice as fine, extrapolated from 0.15 eV of smearing to none, each with a search for lower electronic and magnetic states at 0.36 Å⁻¹. PBEsol and RPBE take those structures, scaled to their own volumes of the crystal. The smooth cutoff's middle is 360 eV in r²SCAN and 360 eV in the others. The vibrations of form 2 were run separately, in 1 minute on an H100, and aren't among its listed runs.", "lab_check": "This method missed its lab check. The main method differed from 11 measured barriers of a metal's own adatom, on faces of Al, Cu, Ir, Rh and W, by 22% on average (9 too high), and gave no value for 1 more. Our limit for passing is 20%. Vacancies, formation energies and compounds' faces are unchecked.", "our_tests": "In r²SCAN, on pure metals, larger slabs moved 47 defects' easiest barriers on average by 5% of their mean size (0.29 eV at most, and 8 by over 10%), their formation energies by 10% (0.22 eV, and 22), and 39 activation energies by 4% (0.28 eV, and 7). Denser k-points moved barriers and activation energies by under 1% on average, and δD's prefactor by up to twofold. Compounds' faces weren't tested so. A search can miss a lower form or route. ", "about": "As this defect travels it carries 1 Al atom with it. A migration barrier is the highest saddle of the lowest route found on which the defect advances without end, over the lowest form that has the same atoms, which needn't lie on that route. How much it carries depends on its number too, so the activation energy adds its formation energy, with atoms taken from or given to the bulk. That is an effective energy at 300 °C, with the chemical potentials that the bulk's single defects set at the exact composition. δD is its number per area in equilibrium, with its vibrations' entropy, times its diffusion coefficient and an atom's volume, on a terrace with no steps or thermal expansion. Neither δD nor the activation energy is given where it forms for under 0.15 eV in this slab, since a face with so cheap a defect wouldn't stay as it was cut. Rates are from classical harmonic transition-state theory, with the forms in equilibrium with each other, and are poor for barriers under about 0.15 eV. All methods use r²SCAN's vibrations of all the free atoms, in which any mode under 0.8 THz counts as that, but for a saddle's unstable one. Diffusion is that of a walk on the listed hops. A hop with no prefactor of its own takes that of r²SCAN's limiting one, and a form with no vibrations of its own takes the entropy of r²SCAN's lowest. The walk's count of parallel paths can be threefold off. The temperatures stand for a working chip, an accelerated test and the hottest step in making its wiring, at zero pressure. The current's force isn't calculated here. Lengths are in Å, volumes in Å³, charges in e and moments in μB. Bader charges are rough, and are left out where the program found their basins unstable.", "search": {"about": "The potential tried the extra atom's hops, alone and in exchange with a neighbour. The defect could have at most two further misplaced atoms or empty sites, within about 5 Å, and no deeper than 1.6 Å. It sought no saddle over 7 eV. r²SCAN screened the likely hops by single points, and refined the lowest routes by climbing-image elastic bands.", "on the potential": {"forms": 5, "elastic bands": 59}, "in r²SCAN": {"single points": 11, "relaxations": 4, "elastic bands": 2}}, "supercell": [[0.0, 10.0094, 0.0], [-8.6684, 5.0047, 0.0], [0.0, 0.0, 24.0]], "top layers of the clean face, in r²SCAN": {"Al": {"mean Bader charge": -0.23}, "Zr": {"mean Bader charge": 0.92}}, "forms, with energies over each method's lowest": [{"form": 1, "energy, eV": {"r²SCAN": 0.0, "PBEsol": 0.0, "RPBE": 0.0}, "in r²SCAN": {"parts": [{"part": "Al adatom", "height over the top": 1.42, "straight beneath": "Zr, 3.9 down", "neighbours": {"Al": "3 at 2.56"}, "Bader charge": 0.06}], "structure": {"elements, in order": "Al18Zr6Al28Zr9", "positions": [[-1.4448, 4.1706, 6.5], [0.0, 1.6682, 6.5], [-7.2237, 9.1753, 6.5], [-4.3342, 2.5024, 8.8592], [-2.8895, 10.0094, 8.8592], [-1.4447, 2.5024, 8.8592], [-7.2237, 4.1706, 6.5], [-5.7789, 11.6776, 6.5], [-4.3342, 4.1706, 6.5], [-1.4448, 7.5071, 8.8592], [0.0, 5.0047, 8.8592], [-7.2237, 12.5118, 8.8592], [-4.3342, 9.1753, 6.5], [-2.8895, 6.6729, 6.5], [-1.4447, 9.1753, 6.5], [-7.2237, 7.5071, 8.8592], [-5.7789, 5.0047, 8.8592], [-4.3342, 7.5071, 8.8592], [-2.8895, 1.6682, 6.5], [-5.7789, 10.0094, 8.8592], [0.0, 6.6729, 6.5], [-2.8895, 5.0047, 8.8592], [-5.7789, 6.6729, 6.5], [0.0, 0.0, 8.8592], [-1.4344, 0.8297, 11.2156], [-2.8908, 3.3475, 11.2156], [-4.3431, 10.8368, 11.2155], [-1.4258, 4.1596, 13.6524], [-0.0169, 1.6748, 13.6003], [-7.238, 9.1865, 13.6003], [-4.3166, 2.4174, 16.1438], [-2.8249, 10.0669, 16.1438], [-1.527, 2.5294, 16.1438], [-7.2147, 10.8368, 11.2156], [0.0013, 8.3522, 11.2156], [-1.455, 5.8344, 11.2156], [-7.2264, 4.1525, 13.6002], [-5.7789, 11.6995, 13.6524], [-4.3316, 4.1524, 13.6002], [-1.3625, 7.534, 16.1439], [-0.0647, 5.0623, 16.1439], [-7.2412, 12.4269, 16.1438], [-4.3412, 5.8428, 11.2351], [-5.7789, 8.333, 11.2351], [-7.2166, 5.8428, 11.2351], [-4.32, 9.1866, 13.6001], [-2.8725, 6.6795, 13.6002], [-1.4638, 9.1641, 13.6525], [-7.5176, 7.6766, 15.9642], [-5.779, 4.6652, 15.964], [-4.0402, 7.6767, 15.9637], [2.8899, 1.6682, 17.559], [-0.0092, 3.3418, 11.2438], [-2.8894, 1.6682, 13.5364], [-5.779, 9.941, 15.8712], [-5.7789, 3.3257, 11.2438], [0.0001, 6.6728, 13.5364], [-2.9486, 5.0388, 15.8712], [-2.8802, 8.3465, 11.2438], [-5.7789, 6.6729, 13.6715], [0.0591, 0.034, 15.8712]]}}}, {"form": 2, "energy, eV": {"r²SCAN": 0.2, "PBEsol": 0.11, "RPBE": 0.09}, "in r²SCAN": {"parts": [{"part": "Al adatom", "height over the top": 1.97, "straight beneath": "Zr, 6.9 down", "neighbours": {"Al": "3 at 2.70"}}], "its vibrations' entropy over form 1's, in k": 1.3, "its share of these defects at 300 °C": 0.06}}], "hops, with energies likewise": [{"hop": 1, "from form": 2, "to form": 1, "moves": ["Al goes 3.38 Å"], "saddle, eV": {"r²SCAN": 0.49, "PBEsol": 0.32, "RPBE": 0.37}, "r²SCAN Vineyard prefactor from form 1, THz": 14.0}], "directions": {"in any direction": {"the hops in one period of r²SCAN's route, each in some orientation and sense": [1, 1], "limiting hop": {"r²SCAN": 1, "PBEsol": 1, "RPBE": 1}, "migration barrier, eV": {"r²SCAN": 0.49, "PBEsol": 0.32, "RPBE": 0.37, "spread": "0.17 eV, or 43% of their mean size"}, "activation energy, with its formation, eV": {"r²SCAN": 1.35, "PBEsol": 1.31, "RPBE": 1.24, "spread": "0.11 eV, or 9% of their mean size"}, "rates": {"r²SCAN unstable mode, i THz": 1.3, "r²SCAN Vineyard prefactor from form 1, in the fixed cell, THz": 14.0, "log10 of the passages over one such saddle each way, per second, over the number of defects in the lowest form": {"100 °C": {"r²SCAN": 6.5, "PBEsol": 8.8, "RPBE": 8.2, "spread": 2.3}, "300 °C": {"r²SCAN": 8.8, "PBEsol": 10.3, "RPBE": 9.9, "spread": 1.5}, "400 °C": {"r²SCAN": 9.5, "PBEsol": 10.7, "RPBE": 10.4, "spread": 1.2}}}, "log10 of the defect's own diffusion coefficient at 300 °C, in cm²/s": {"r²SCAN": -6.0, "PBEsol": -4.6, "RPBE": -5.1}, "log10 of δD, in cm³/s": {"100 °C": {"r²SCAN": -27.9, "PBEsol": -27.2, "RPBE": -26.2, "spread": 1.7}, "300 °C": {"r²SCAN": -21.5, "PBEsol": -21.0, "RPBE": -20.4, "spread": 1.1}, "400 °C": {"r²SCAN": -19.8, "PBEsol": -19.3, "RPBE": -18.8, "spread": 1.0}}, "limiting saddle, in r²SCAN": {"moving atoms": [{"element": "Al", "off the straight line": 1.52, "neighbours": {"Al": "1 at 2.70, 1 at 3.24, 1 at 3.26", "Zr": "1 at 2.76"}, "Bader charge": 0.05, "moment": 0.37}], "structure": {"elements, in order": "Al18Zr6Al28Zr9", "positions": [[-1.4448, 4.1706, 6.5], [0.0, 1.6682, 6.5], [-7.2237, 9.1753, 6.5], [-4.3342, 2.5024, 8.8592], [-2.8895, 10.0094, 8.8592], [-1.4447, 2.5024, 8.8592], [-7.2237, 4.1706, 6.5], [-5.7789, 11.6776, 6.5], [-4.3342, 4.1706, 6.5], [-1.4448, 7.5071, 8.8592], [0.0, 5.0047, 8.8592], [-7.2237, 12.5118, 8.8592], [-4.3342, 9.1753, 6.5], [-2.8895, 6.6729, 6.5], [-1.4447, 9.1753, 6.5], [-7.2237, 7.5071, 8.8592], [-5.7789, 5.0047, 8.8592], [-4.3342, 7.5071, 8.8592], [-2.8895, 1.6682, 6.5], [-5.7789, 10.0094, 8.8592], [0.0, 6.6729, 6.5], [-2.8895, 5.0047, 8.8592], [-5.7789, 6.6729, 6.5], [0.0, 0.0, 8.8592], [-1.4379, 0.8334, 11.2247], [-2.8868, 3.3422, 11.224], [-4.3353, 10.8448, 11.223], [-1.4156, 4.157, 13.622], [0.0005, 1.6912, 13.6276], [-7.2435, 9.1625, 13.6342], [-4.3339, 2.4934, 16.1597], [-2.8789, 9.9894, 16.1597], [-1.4079, 2.5013, 16.1219], [-7.2199, 10.8405, 11.2212], [-0.0026, 8.3416, 11.217], [-1.4492, 5.836, 11.2235], [-7.218, 4.1572, 13.609], [-5.7812, 11.7081, 13.6322], [-4.35, 4.1585, 13.6057], [-1.4378, 7.5062, 16.1378], [0.0125, 4.9889, 16.1346], [-7.2131, 12.4996, 16.1407], [-4.3237, 5.8348, 11.2231], [-5.7768, 8.347, 11.2207], [-7.2272, 5.8358, 11.2187], [-4.31, 9.1674, 13.6293], [-2.8849, 6.7044, 13.6219], [-1.4681, 9.1615, 13.6293], [-7.2208, 7.5181, 16.1374], [-5.8366, 4.987, 15.9934], [-4.3191, 7.5203, 16.1412], [-4.3066, 15.0347, 18.214], [0.0025, 3.3359, 11.2397], [-2.8901, 1.6724, 13.5682], [-5.779, 3.3355, 11.2387], [0.0011, 6.6718, 13.5531], [-2.8965, 4.9959, 15.8364], [-2.8901, 8.3447, 11.2419], [-5.7719, 6.672, 13.5533], [-0.0012, -0.0055, 15.8413], [-5.7677, 10.0081, 15.8426]]}}}}, "for reference, copper's adatom on (111), calculated alike": {"migration barrier, eV": {"r²SCAN": 0.05, "PBEsol": 0.05, "RPBE": 0.05}, "activation energy, with its formation, eV": {"r²SCAN": 0.94, "RPBE": 0.75}}, "doubts": ["Some of these results are doubtful; see the notes after them."], "notes_on_the_results": {"doubts": ["The search found other magnetic states, lower by up to 0.03 eV in r²SCAN. Their energies are used, but their structures weren't relaxed again. r²SCAN tends to overstate metals' magnetism."]}, "run_times": ["r²SCAN relaxation of the crystal, and its stresses in each functional, in the DFT code (4 atoms): 23 s on 16 vCPUs (AMD EPYC).", "r²SCAN relaxation of the clean face in the DFT code (20 atoms): 18 s on 16 vCPUs (Intel Xeon).", "r²SCAN relaxation, 5 runs (60 to 61 atoms): 10 to 92 s each on 16 vCPUs (AMD EPYC, AMD EPYC 9755, Intel Xeon, Intel Xeon Platinum 8488C).", "r²SCAN single point, with a search for lower electronic states, in the DFT code (60 atoms): 73 s on 16 vCPUs (AMD EPYC).", "PBEsol single point, with a search for lower electronic states, in the DFT code (60 atoms): 128 s on 16 vCPUs (Intel Xeon).", "RPBE single point, with a search for lower electronic states, in the DFT code (60 atoms): 67 s on 16 vCPUs (Intel Xeon 6975P-C).", "r²SCAN vibrations in the DFT code (60 atoms): 326 s on 16 vCPUs (Intel Xeon).", "search for forms and paths on a learned potential (61 atoms): 326 s on 16 vCPUs (AMD EPYC).", "r²SCAN single points on proposed structures in the DFT code, 2 runs (61 atoms): 12 to 13 s each on one H100.", "r²SCAN climbing-image elastic band in the DFT code (61 atoms): 32 s on one H100.", "r²SCAN climbing-image elastic band in the DFT code (61 atoms): 341 s on 16 vCPUs (Intel Xeon 6975P-C).", "r²SCAN single point, with a search for lower electronic states, in the DFT code, 3 runs (61 atoms): 16 to 22 s each on one H100.", "PBEsol single point, with a search for lower electronic states, in the DFT code, 3 runs (61 atoms): 12 to 16 s each on one H100.", "RPBE single point, with a search for lower electronic states, in the DFT code, 3 runs (61 atoms): 15 to 21 s each on one H100.", "r²SCAN vibrations in the DFT code (61 atoms): 42 s on one H100.", "r²SCAN vibrations, for some of the atoms, in the DFT code, 3 runs (61 atoms): 48 to 49 s each on one H100."]}